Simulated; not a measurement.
{"formula": "Ni2Al", "space_group": "Pnma", "property": "plasma frequency and Fermi velocity", "method": {"name": "r²SCAN", "program": "The DFT code and BoltzTraP2 26.3.1", "known_error": "In our tests on 28 metals, its plasma frequencies missed the measured ones by 13% in the median and were mostly too high, most of all in the magnets Fe and FeSn, at 1.7 and 2.6 times the measured."}, "notes": ["BoltzTraP2 interpolated the bands from 630 irreducible k-points. The sums over the Fermi surface are at 300 K, without spin–orbit coupling. The plasma frequency is Drude's, unscreened. All electrons are taken to have one mean free path λ, which isn't calculated. Correlations that make electrons heavier are left out."], "values": {"plasma_frequency_eV": 4.03, "rms_fermi_velocity_1e5_m_per_s": 3.33, "resistivity_times_mean_free_path_1e-16_ohm_m2": 11.8, "lowest_plasma_frequency_eV": 2.65, "highest_plasma_frequency_eV": 5.2, "resistivity_times_mean_free_path_along_best_axis_1e-16_ohm_m2": 8.75, "resistivity_times_mean_free_path_along_worst_axis_1e-16_ohm_m2": 24.8}, "structure": {"cell": {"a": 4.934, "b": 3.729, "c": 7.319}, "sites": [["Ni", "4c", 0.0729, 0.25, 0.2361], ["Ni", "4c", 0.1532, 0.25, 0.573], ["Al", "4c", 0.1666, 0.25, 0.9024]], "relaxed_in": "r²SCAN", "starting_structure": "a calculated one from the Alexandria database"}, "ground_state": {"method": "r²SCAN", "program": "dft", "energy_above_hull_meV_per_atom": 16, "magnetic_order": "none"}, "notes_on_the_results": {"notes": ["The plasma frequency is 5.20 eV along c, 3.82 along b and 2.65 along a, with a root mean square of 4.03. On their own k-mesh, these sums have 0.63 states per eV and atom at the Fermi level.", "The resistivity times λ is 8.75 × 10⁻¹⁶ Ω m² along c, 10.1 along b and 24.8 along a, with a harmonic mean of 11.8.", "The remaining notes are on the crystal's structure and ground state.", "The crystal lies 16 meV per atom above another structure of this formula, one built by analogy with a form of Pt₂Al, in space group Pmma."]}, "run_times": {"this_property": ["r²SCAN single point with band energies, 5 runs (12 atoms, 320 k-points): from 4 s (bands at 108 k-points) to 34 s (bands at 320 k-points) on 16 vCPUs, summing to 67 s.", "BoltzTraP2, band interpolation and Boltzmann transport, 3 runs (12 atoms, 8 bands): from 4 s (108 irreducible k-points) to 5 s (630 irreducible k-points) on 4 vCPUs (AMD EPYC), summing to 14 s.", "Together these used 19 vCPU-minutes."]}}